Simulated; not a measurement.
{"formula": "SrThN2", "space_group": "R-3m", "property": "spin–orbit splittings at the band edges", "method": {"name": "r²SCAN with spin–orbit coupling", "program": "dft", "known_error": "In our tests on 11 semiconductors with no atom heavier than tellurium, r²SCAN's split-off energies were typically 5% under the measured ones (in Carrier and Wei, arXiv:cond-mat/0403409), while its gaps are usually too narrow, and its spin splittings have had only one test against measurement (Sakano et al., arXiv:1205.3005)."}, "notes": ["The bands, and so the gap, were made self-consistent with spin–orbit coupling, with no atom moved.", "The crystal has an inversion, which with time reversal keeps every level twofold, so no band's spins are split.", "Coordinates of k are in the reciprocal axes of the conventional cell.", "The remaining notes are on the crystal's structure and ground state.", "The gap in r²SCAN is typically 20 to 30% too narrow, by our tests.", "With spin–orbit coupling a gap in r²SCAN is usually too narrow, so it needn't be nearer the real one than the gap without."], "caution": "The crystal's structure or ground state is in some doubt; see the notes after the results.", "values": {"r²SCAN_gap_without_the_coupling_eV": 1.23, "r²SCAN_gap_with_the_coupling_eV": 0.95, "valence_top_at": "zone-boundary point k = (0, 0.5, 1)", "conduction_bottom_at": "zone-boundary point k = (0, 0.5, 1)", "valence_spin_splitting_meV": 0, "valence_spin_splitting_coefficient_α_eV_Å": 0, "conduction_spin_splitting_meV": 0, "conduction_spin_splitting_coefficient_α_eV_Å": 0}, "structure": {"cell": {"a": 3.725, "c": 18.259}, "sites": [["Sr", "3a", 0, 0, 0], ["Th", "3b", 0, 0, 0.5], ["N", "6c", 0, 0, 0.2368]], "relaxed_in": "r²SCAN", "starting_structure": "a calculated one, made by putting other elements into a structure from the Materials Project or the Crystallography Open Database and relaxing it with the learned potential PET-OMat"}, "ground_state": {"method": "r²SCAN", "program": "dft", "energy_above_hull_meV_per_atom": 0, "magnetic_order": "none"}, "notes_on_the_results": {"notes": ["Without the coupling, neither edge is a threefold level that lies clear of the other bands, so no split-off energy is given.", "The remaining notes are on the crystal's structure and ground state.", "Learned potentials relaxed some other structures of this formula and put them higher, and DFT didn't calculate them, so one may still be lower."]}, "run_times": {"this_property": ["r²SCAN+SOC single point with band energies (4 atoms, 108 k-points, with a search for the band edges over many further k-points): 8 s on 4 vCPUs (Intel Xeon)."]}}